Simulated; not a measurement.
{"material": "amorphous Si₆₂Al₂₀K₁₃Zr₅ oxide", "family": "silicate glasses and oxynitrides", "design": {"base": "Si", "second": "Al", "second_percent": 20, "third": "K", "third_percent": 13, "fourth": "Zr", "fourth_percent": 5, "nitrogen": 0}, "nominal_atomic_percent": {"Al": 7.39, "K": 4.81, "O": 63.03, "Si": 22.92, "Zr": 1.85}, "method": "One cell of this glass, which learned potentials quenched from the melt and DFT then relaxed. One cell's values scatter about the glass's. Springs kept the hot anions from pairing. So fast a quench leaves more disorder than a real glass has, and the composition may really crystallise or unmix. VASP then calculated the cells in r²SCAN+rVV10 at one k-point, without spin. A cell counts as relaxed if no force is over 0.15 eV/Å. A learned potential proposes how the ions follow a strain or a field, and directions in which it slides are pinned. That can leave one cell's modulus a fifth too high. The moduli are Voigt's averages, an upper bound. Neighbours are counted within 1.32 times the cation's usual distance to its three nearest anions, and their means are over the cations. The mean bond length averages each kind of bond's median. The formation energy is from the elements' crystals and molecules, whose runs had their own cutoff and k-meshes, with no correction. The electrons' responses are plain r²SCAN's. The spectrum is of independent electrons on a finer mesh, with the empty bands raised by HSE06's shift. Tauc's line is fitted where α is 30,000 to 100,000 per cm, and no gap is given where it ends well below the cells' lowest transitions. The index is at 633 nm, from ε∞ in a finite field, with that spectrum's dispersion.", "check_against_measurements": {"summary": "Against measurements on dense films and bulk glasses of oxides and oxynitrides, this method's mean error, and its root-mean-square error in a change, were: density 1% low and 5% (45 cases); Young's modulus 18% low and 21% (29 cases); index 1% high and 3% (34 cases); dielectric constant κ 3% low and 37% (76 cases); Tauc gap 13% low and 23% (31 cases, and 1 with no value). Over amorphous materials of all sorts, they were 1% high and 2% for 50 bond lengths, and 1% high and 13% for 53 coordination numbers. No formation energy or thermal conductivity was compared.", "properties": {"density": {"bar": "met", "least_change_taken_as_resolved": "12%"}, "Young's modulus": {"bar": "missed, with an error in a change of 21% (23% among films), against a bar of 11% and 64% for predicting no change", "least_change_taken_as_resolved": "26%"}, "refractive index": {"bar": "missed, with an error in a change of 4.1% among films, against a bar of 3.5% and 19% for predicting no change", "least_change_taken_as_resolved": "7%"}, "dielectric constant κ": {"bar": "missed, with an error in a change of 37% (45% among films), against a bar of 15% and 90% for predicting no change", "least_change_taken_as_resolved": "57%"}, "Tauc gap": {"bar": "missed, with an error in a change of 23%, against a bar of 9% and 39% for predicting no change", "least_change_taken_as_resolved": "26%"}, "mean bond length": {"bar": "missed, with an error in a change of 2.7% among films, against a bar of 2% and 22% for predicting no change", "least_change_taken_as_resolved": "4%"}, "mean coordination number": {"bar": "missed, with an error in a change of 13% (15% among films), against a bar of 10% and 69% for predicting no change", "least_change_taken_as_resolved": "17%"}}}, "atoms_in_the_cell": {"Al": 9, "K": 5, "O": 64, "Si": 23, "Zr": 1}, "density_g_per_cm3": 2.375, "youngs_modulus_gpa": 63.555, "mean_coordination": 4.421, "mean_bond_length_angstrom": 1.965, "formation_energy_ev_per_atom": -3.012, "bulk_modulus_gpa": 34.647, "shear_modulus_gpa": 26.608, "failures": [], "structure_from_the_learned_potential": {"cubic_cell_side_angstrom": 11.56, "positions_angstrom": {"Al": [[1.54, 1.681, 9.568], [10.933, 10.995, 2.229], [3.322, 2.448, 2.488], [10.88, 7.812, 10.983], [7.301, 3.64, 6.285], [2.095, 10.817, 2.078], [5.828, 0.845, 5.832], [10.897, 7.242, 7.878], [8.242, 0.852, 11.376]], "K": [[2.608, 10.137, 7.859], [5.933, 8.748, 10.752], [10.681, 4.34, 9.725], [9.65, 1.007, 6.996], [0.404, 5.973, 2.289]], "O": [[5.177, 5.71, 0.885], [1.8, 3.947, 6.008], [0.952, 7.478, 0.044], [10.368, 7.704, 4.92], [5.638, 7.447, 6.482], [4.758, 0.298, 4.591], [7.541, 1.895, 2.911], [5.658, 6.3, 8.916], [5.498, 2.032, 9.325], [2.059, 3.285, 3.384], [1.782, 8.248, 4.091], [2.055, 9.652, 10.643], [4.812, 0.754, 7.217], [0.214, 9.771, 5.765], [4.371, 8.516, 4.358], [4.151, 4.22, 10.429], [8.951, 3.401, 5.568], [6.338, 2.469, 5.256], [7.954, 1.188, 9.757], [0.937, 2.463, 8.09], [1.042, 7.279, 7.301], [2.569, 10.541, 5.061], [10.941, 9.573, 10.733], [9.819, 7.153, 0.624], [8.318, 6.076, 4.921], [0.563, 0.287, 9.983], [9.021, 2.038, 0.742], [7.411, 6.502, 11.225], [11.444, 2.605, 4.866], [10.068, 8.733, 7.368], [3.623, 6.163, 7.242], [2.564, 5.096, 0.697], [6.928, 9.006, 5.022], [4.931, 2.644, 3.037], [3.081, 0.92, 9.205], [9.73, 3.355, 2.987], [9.33, 10.126, 5.126], [10.724, 5.127, 4.537], [2.85, 0.648, 2.876], [1.62, 3.112, 10.589], [9.826, 9.78, 1.829], [10.752, 6.921, 9.534], [7.645, 10.534, 3.105], [6.122, 4.88, 6.707], [10.075, 0.804, 2.765], [10.051, 5.992, 6.958], [7.791, 10.929, 0.498], [6.095, 6.78, 3.865], [3.321, 2.542, 0.807], [7.308, 11.533, 5.66], [2.327, 1.516, 5.273], [0.726, 10.512, 3.285], [7.591, 8.496, 1.33], [1.68, 4.975, 8.414], [3.572, 7.583, 0.082], [0.758, 11.074, 0.928], [3.301, 6.801, 2.545], [7.562, 2.649, 7.693], [3.524, 3.063, 7.794], [3.126, 9.465, 2.201], [6.886, 4.316, 3.663], [8.136, 6.101, 2.253], [7.25, 3.739, 10.139], [2.565, 7.417, 9.33]], "Si": [[8.254, 7.028, 0.919], [7.369, 5.835, 3.627], [2.233, 7.994, 10.812], [5.756, 7.921, 4.954], [9.084, 2.009, 2.358], [7.058, 2.437, 9.199], [5.277, 6.104, 7.346], [6.379, 2.796, 3.623], [0.644, 10.523, 10.87], [2.225, 6.468, 8.028], [3.693, 6.237, 1.057], [10.299, 9.052, 5.837], [8.233, 9.935, 1.715], [2.921, 3.721, 11.349], [3.22, 8.24, 3.265], [3.196, 0.382, 4.519], [10.173, 3.587, 4.539], [1.509, 2.877, 4.836], [1.278, 9.692, 4.6], [4.228, 1.702, 8.385], [9.863, 6.22, 5.396], [1.994, 3.597, 7.589], [7.762, 10.334, 4.711]], "Zr": [[5.936, 5.192, 10.571]]}}, "structure_relaxed_by_dft": {"cubic_cell_side_angstrom": 11.542, "positions_angstrom": {"Al": [[1.518, 1.683, 9.554], [10.909, 10.967, 2.243], [3.301, 2.447, 2.464], [10.886, 7.791, 10.983], [7.277, 3.624, 6.275], [2.085, 10.815, 2.074], [5.816, 0.845, 5.824], [10.892, 7.242, 7.873], [8.235, 0.84, 11.366]], "K": [[2.492, 10.134, 7.843], [6.067, 8.758, 10.557], [10.6, 4.332, 9.59], [9.656, 0.996, 6.936], [0.424, 5.938, 2.288]], "O": [[5.19, 5.666, 0.908], [1.799, 3.956, 5.993], [0.974, 7.482, 0.072], [10.36, 7.701, 4.919], [5.621, 7.424, 6.466], [4.765, 0.298, 4.571], [7.517, 1.895, 2.919], [5.649, 6.317, 8.913], [5.48, 1.992, 9.324], [2.041, 3.284, 3.364], [1.778, 8.23, 4.101], [2.059, 9.653, 10.638], [4.791, 0.746, 7.202], [0.22, 9.768, 5.777], [4.366, 8.517, 4.355], [4.148, 4.218, 10.39], [8.928, 3.398, 5.564], [6.306, 2.468, 5.251], [7.94, 1.164, 9.747], [0.932, 2.453, 8.063], [1.046, 7.289, 7.278], [2.571, 10.532, 5.062], [10.923, 9.548, 10.719], [9.821, 7.134, 0.632], [8.314, 6.073, 4.915], [0.543, 0.294, 9.976], [8.995, 2.038, 0.745], [7.42, 6.483, 11.197], [11.425, 2.595, 4.871], [10.047, 8.723, 7.368], [3.615, 6.135, 7.242], [2.573, 5.094, 0.691], [6.926, 9.0, 5.05], [4.907, 2.654, 3.013], [3.058, 0.914, 9.198], [9.716, 3.351, 2.985], [9.323, 10.122, 5.115], [10.719, 5.117, 4.541], [2.839, 0.657, 2.871], [1.607, 3.129, 10.553], [9.814, 9.734, 1.868], [10.771, 6.91, 9.527], [7.614, 10.515, 3.104], [6.114, 4.865, 6.715], [10.041, 0.791, 2.775], [10.048, 5.989, 6.96], [7.805, 10.898, 0.502], [6.102, 6.793, 3.844], [3.309, 2.526, 0.779], [7.304, 11.531, 5.66], [2.334, 1.524, 5.269], [0.727, 10.502, 3.29], [7.577, 8.465, 1.332], [1.657, 4.974, 8.399], [3.607, 7.565, 0.072], [0.736, 11.058, 0.936], [3.306, 6.792, 2.544], [7.526, 2.618, 7.674], [3.516, 3.058, 7.785], [3.097, 9.451, 2.198], [6.867, 4.313, 3.677], [8.135, 6.066, 2.245], [7.234, 3.719, 10.117], [2.552, 7.413, 9.32]], "Si": [[8.253, 7.004, 0.923], [7.362, 5.827, 3.622], [2.254, 7.993, 10.807], [5.751, 7.919, 4.946], [9.059, 2.002, 2.365], [7.036, 2.408, 9.186], [5.266, 6.092, 7.343], [6.35, 2.797, 3.62], [0.637, 10.511, 10.864], [2.218, 6.463, 8.017], [3.711, 6.228, 1.06], [10.284, 9.05, 5.837], [8.221, 9.902, 1.727], [2.914, 3.724, 11.316], [3.212, 8.231, 3.265], [3.201, 0.387, 4.512], [10.156, 3.579, 4.538], [1.507, 2.879, 4.826], [1.278, 9.68, 4.604], [4.206, 1.69, 8.374], [9.858, 6.215, 5.395], [1.986, 3.598, 7.573], [7.751, 10.328, 4.709]], "Zr": [[5.935, 5.19, 10.556]]}}, "run_times": ["melt and quench on the learned potential PET-MAD-S 1.6 (with VASP's single points, to correct its pressure), 6 runs (100 to 102 atoms): 4,226 to 6,558 s each on 4 vCPUs (AMD EPYC, Intel Xeon).", "r²SCAN+rVV10 relaxation in VASP, 6 runs (100 to 102 atoms): 405 to 2,077 s each on 16 vCPUs (AMD EPYC, Intel Xeon).", "r²SCAN response to a field in VASP, 4 runs (100 to 101 atoms): 1,666 to 2,738 s each on 16 vCPUs (AMD EPYC).", "r²SCAN response to a field in VASP (again, by damped steps, as the Born charges had missed their sum rule), 3 runs (100 to 101 atoms): 1,513 to 2,654 s each on 16 vCPUs (AMD EPYC).", "r²SCAN+rVV10 force constants in VASP, 4 runs (100 to 101 atoms): 605 to 906 s each on 16 vCPUs (AMD EPYC, Intel Xeon).", "r²SCAN+rVV10 elastic constants in VASP, 6 runs (100 to 102 atoms): 653 to 1,604 s each on 16 vCPUs (AMD EPYC, Intel Xeon).", "HSE06 levels in VASP, 4 runs (100 to 101 atoms): 148 to 185 s each on 16 vCPUs (AMD EPYC, Intel Xeon).", "r²SCAN optical spectrum in VASP, 4 runs (100 to 101 atoms): 419 to 691 s each on 16 vCPUs (AMD EPYC, Intel Xeon)."]}